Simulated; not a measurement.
{"formula": "Mg3AuSn", "space_group": "Pmma", "property": "Bader charges", "method": {"name": "r²SCAN, with Bader's analysis of the density", "program": "our DFT code", "known_error": "In our tests on over 100 crystals, our DFT code's and VASP's mean charges of an element differed by 0.01 e in the median, and by about 0.3 e at most, in perchlorates, where our DFT code's match a calculation with all the electrons."}, "notes": ["Sites are numbered by element in the order of the structure's list, and are given only where an element's atoms differ by 0.05 e or more.", "A Bader charge is not an oxidation state: in a salt it's usually smaller, and in an alloy it also counts how the atoms share the space.", "Our own script averages the atoms' charges, and gives any maximum of the density on a bond between two like atoms of a non-metal or metalloid to those atoms.", "Electrons between the atoms, as in an electride, count as an atom's unless the density has a maximum there.", "The values leave out spin–orbit coupling."], "structure": {"cell": {"a": 8.924, "b": 3.131, "c": 7.734}, "sites": [["Mg", "2e", 0.25, 0, 0.0703], ["Mg", "4i", 0.0445, 0, 0.7067], ["Au", "2b", 0, 0.5, 0], ["Sn", "2f", 0.25, 0.5, 0.4517]], "relaxed_in": "r²SCAN", "starting_structure": "a calculated one from the Alexandria database"}, "values": {"mean_charges_e": {"Mg": 1.49, "Au": -2.69, "Sn": -1.79}, "charges_of_unlike_sites_e": {"Mg1": 1.53, "Mg2": 1.47}, "mean_basin_volumes_Å3": {"Mg": 7.7, "Au": 41.3, "Sn": 43.6}}, "ground_state": {"method": "r²SCAN", "program": "our DFT code", "energy_above_hull_meV_per_atom": 109, "magnetic_order": "none"}, "run_times": {"this_property": ["Our DFT code, r²SCAN single point with Bader charges (10 atoms, 384 k-points): 41 s on 4 vCPUs (AMD EPYC)."]}}